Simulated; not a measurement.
{"formula": "MgTe", "space_group": "P6_3/mmc", "property": "point defect", "of": {"defect": "O on Te's site"}, "method": {"name": "HSE06 supercell at one k-point, with the atoms held where r²SCAN+rVV10 left them after a search in PBEsol, and corrected for its size", "program": "VASP 6.6.1, with our DFT code for the band gap and the permittivities, and pydefect 0.10.1 for the correction", "known_error": "This sort of defect wasn't checked systematically, but donors' levels deeper than 0.1 eV were 0.3 eV from measured ones on average, and anion vacancies' 0.5 eV; it binds localised holes less deeply than our study in r²SCAN, by up to 2 eV in the widest gaps."}, "notes": ["Charges from +2 to −2 were calculated, in a supercell of 48 atoms whose images lie 10.8 Å apart. There, at one mean-value k-point, away from Γ, VASP relaxed 17 defect structures with PBEsol, and then, with r²SCAN+rVV10, the best at each charge that the defect held. A relaxation stops, often at its first step in the second functional, once it is predicted to gain under 4 meV more in the first or 8 meV in the second, and that gain is counted. One that runs out of steps may have up to 50 meV left. The size correction (after Kumagai and Oba) uses a static permittivity of 16.5 to 19.9 by axis.", "An electron that might trap itself beside it wasn't sought. Only the nearest neighbours are listed, so longer bonds may be left out.", "The remaining notes are on the crystal's structure and ground state.", "The gap in r²SCAN+rVV10 is typically 20 to 30% too narrow, by our tests.", "With spin–orbit coupling a gap in r²SCAN+rVV10 is usually too narrow, so it needn't be nearer the real one than the gap without."], "caution": "The crystal's structure or ground state is in some doubt; see the notes after the results.", "structure": {"cell": {"a": 4.191, "c": 6.839}, "sites": [["Mg", "2a", 0, 0, 0], ["Te", "2c", "1/3", "2/3", 0.25]], "relaxed_in": "r²SCAN+rVV10", "starting_structure": "a calculated one from the Open Quantum Materials Database"}, "values": {"host_band_gap_eV": 1.51, "stable_charges": [0], "transition_levels": []}, "ground_state": {"method": "r²SCAN+rVV10", "program": "our DFT code", "energy_above_hull_meV_per_atom": 23, "magnetic_order": "none"}, "notes_on_the_results": {"notes": ["VASP then ran HSE06 on three of the defect's structures and on the perfect cell, with the atoms held. Those are the states that were stable in r²SCAN or might become so, and the hybrid hasn't tested any other charge. The valence-band top is the perfect cell's highest level, moved by r²SCAN's step from its k-point to the true top, and the gap of 1.5 eV is HSE06's by our DFT code. These values leave out spin–orbit coupling, which narrows the ground state's gap by 0.25 eV.", "The defect is neutral at every Fermi level, with no level found in the gap. No positive state was found to be stable in the gap. No negative state was found to be stable in the gap (though the crossing (0/−1) lies only 0.48 eV inside the conduction band).", "Counting from the valence-band top, the study from r²SCAN+rVV10's energies, in the same gap, has (+1/0) at 0.13 eV. That study's energy at a charge of +1 isn't plain r²SCAN's, whose self-interaction tends to spread a carrier. The trapped hole's energy is taken from its orbital, as calculated in the same structure without that carrier.", "At a charge of 0, it has 4 Mg at 2.04 to 2.10 Å, where Te had 6 Mg at 2.96 Å (of which 2 Mg are now 3.85 to 3.87 Å away), and lies 0.7 Å off the site, and 3 Mg atoms have moved 0.8 to 1.0 Å towards the defect's site.", "In HSE06 some of the charge is in a band at a charge of +1, so that state is left out.", "The remaining notes are on the crystal's structure and ground state.", "The crystal lies 23 meV per atom above another structure of this formula, a measured one (COD 1538744) in space group P6_3mc."]}, "run_times": {"this_property": ["Our DFT code, r²SCAN single point, 2 runs (4 atoms): 4 s (144 k-points) and 6 s (486 k-points) on 4 vCPUs (AMD EPYC).", "Our DFT code, r²SCAN single point with band energies, 3 runs (4 atoms): from 3 s (144 k-points, bands at 21 k-points) to 7 s (144 k-points, bands at 65 k-points) on 4 vCPUs (AMD EPYC), summing to 15 s.", "Our DFT code, HSE06 single point with band energies (4 atoms, 196 k-points, bands at 2 k-points): 23 s on 16 vCPUs (AMD EPYC).", "Our DFT code, r²SCAN DFPT Γ-point phonons, permittivity and Born charges with their ground state (4 atoms, 196 k-points, 600-point k-mesh for the density and further k-points of its own for the field's response): 49 s on 4 vCPUs (AMD EPYC).", "pydefect, finite-size charge corrections, 24 runs: 2 to 4 s each on 4 vCPUs, summing to 54 s.", "Its runs, timed or not, include those on the perfect crystal, and the semilocal search for the defect's structures."]}}